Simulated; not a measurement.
{"formula": "RbCeSeS", "space_group": "R3m", "property": "band gap", "method": {"name": "HSE06, without phonons or spin–orbit coupling", "program": "dft", "known_error": "We have no test on such magnets, and in our tests on 44 magnetic insulators of 3d metals HSE06 missed the measured gap by 0.7 eV on average."}, "notes": ["Coordinates of k are in the reciprocal axes of the conventional cell.", "The remaining notes are on the crystal's structure and ground state.", "r²SCAN leaves the 4f electron of trivalent Ce at the Fermi level, which can make an insulator a metal. A partly filled 4f shell has several states in r²SCAN, and a calculation can end in one that is up to 0.1 eV per atom above the lowest.", "r²SCAN+rVV10 can choose the wrong magnetic order, or give one to a crystal that really has none."], "caution": "The crystal's structure or ground state is in some doubt; see the notes after the results.", "values": {"band_gap_eV": 3.07, "gap_type": "direct", "valence_top_at": "zone-boundary point k = (0, 0.5, 1)", "conduction_bottom_at": "zone-boundary point k = (0, 0.5, 1)", "least_direct_gap_eV": 3.07}, "structure": {"cell": {"a": 4.315, "c": 23.213}, "sites": [["Rb", "3a", 0, 0, 0], ["Ce", "3a", 0, 0, 0.4947], ["Se", "3a", 0, 0, 0.2324], ["S", "3a", 0, 0, 0.765]], "relaxed_in": "r²SCAN+rVV10", "starting_structure": "a calculated one from the Open Quantum Materials Database"}, "ground_state": {"method": "r²SCAN+rVV10", "program": "dft", "energy_above_hull_meV_per_atom": 4, "band_gap_eV": 0.89, "magnetic_order": "ferromagnetic", "kind_of_order_is_decided_in_this_method": false}, "notes_on_the_results": {"notes": ["Both edges belong to the majority spin.", "The valence bands are as high at a point near k = (0.33, 0.33, 0), to within 0.01 eV.", "HSE06 was started in more than one way, since it can stay in whichever state of an open shell it begins with.", "The run that is given began from a filling of the orbitals that a search in PBEsol+U had found, with a U on the d or f orbitals in its semilocal first stage alone.", "It ends 58 meV per atom below the state that HSE06 reaches from r²SCAN+rVV10's moments alone, on the same structure.", "The remaining notes are on the crystal's structure and ground state.", "The magnetic order is undecided, since the lowest states are too close to rank with confidence.", "The gap depends on the order: in r²SCAN+rVV10 and on the same k-points, another state, with opposed spins and no net moment, has a gap that is 0.08 eV wider."]}, "run_times": {"this_property": ["HSE06 single point with band energies, 2 runs (4 atoms, 64 k-points, bands at 4 k-points, spin-polarised): 77 to 80 s each on 16 vCPUs (Intel Xeon).", "PBEsol+U single point (4 atoms, 25 k-points, spin-polarised): 16 s on 4 vCPUs (Intel Xeon).", "PBEsol+U single point, 3 runs (4 atoms, 25 k-points, spin-polarised): 3 to 45 s each on 16 vCPUs (Intel Xeon), summing to 78 s.", "PBEsol+U search for the lowest filling of the orbitals (4 atoms, 25 k-points, spin-polarised, light settings): 19 s on 4 vCPUs (Intel Xeon).", "Together these used 65 vCPU-minutes."]}}